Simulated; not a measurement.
{"formula": "CaMnO2", "space_group": "P4/mmm", "property": "magnetocrystalline anisotropy and orbital moments", "method": {"name": "r²SCAN with spin–orbit coupling, in the projected form, by second variation", "program": "dft", "known_error": "On insulators with first-row d³ or high-spin d⁵ ions in our tests, it missed the measured anisotropy by up to 0.35 meV per magnetic atom. On eight of those in the DFT code, second variation missed by up to 0.13 meV, which was half of that crystal's measured value, and gave the wrong sign for one with a tiny anisotropy. r²SCAN has no unique form for spins that can tilt. On 60 random magnets with small cells, in the DFT code but with older PAW data and coarser k-meshes, the spin–orbit part in its multicollinear form, which we trust less, differed from the projected form's by a median of 21%, and had the other sign for 6. In the projected form, second variation came within 10% of self-consistent runs for 56 of the 58 of those that had both."}, "notes": ["In the calculated order, spins are opposed in half of the Mn–Mn pairs at 3.27 Å and in all at 4.61 Å. The real crystal's pattern can be another.", "Spin–orbit coupling is added to the collinear state by second variation. In r²SCAN the spin moments within atomic spheres are Mn ±4.28 μB. This calculation leaves out the U, so its moments and gap differ from the ground state's. Without spin–orbit coupling, and on a rough k-mesh, the gap is about 2.5 eV.", "The anisotropy is for 0 K, and includes the dipolar energy. We haven't tested the orbital moments against measurements.", "The remaining notes are on the crystal's structure and ground state.", "In our tests on oxides of divalent Mn or Ni, the gap in r²SCAN with a U was mostly too narrow, by up to 1.8 eV.", "r²SCAN+U can choose the wrong magnetic order, or give one to a crystal that really has none."], "structure": {"cell": {"a": 3.274, "c": 4.606}, "sites": [["Ca", "1a", 0, 0, 0], ["Mn", "1d", 0.5, 0.5, 0.5], ["O", "1b", 0, 0, 0.5], ["O", "1c", 0.5, 0.5, 0]], "relaxed_in": "r²SCAN+U (U = 1.7 eV on Mn)", "starting_structure": "a calculated one from the Materials Project"}, "values": {"anisotropy_constant_MJ_per_m3": 0.28, "anisotropy_energy_meV_per_magnetic_atom": 0.087, "easy_axis": "a", "hard_axis": "b", "direction_is_clear_of_the_known_error": false, "orbital_moments_μB": {"spins along a": {"Mn": 0.003}, "spins along c": {"Mn": 0.003}}}, "ground_state": {"method": "r²SCAN+U", "program": "dft", "energy_above_hull_meV_per_atom": 42, "magnetic_order": "antiferromagnetic"}, "notes_on_the_results": {"notes": ["The easiest direction comes out as a. Spins along c cost 0.087 meV per magnetic atom more, and along b, the hardest, 0.159. The barrier between the first two is K = 0.282 MJ/m³. In our tests on insulators semilocal functionals have missed by as much as this K, so which direction is easiest is in some doubt. The order has less symmetry than the crystal, and this is for the domain whose spins are reversed by the shortest step along b and kept by that along a.", "In meV per magnetic atom, the energy along c less that along a is made of +0.004 from spin–orbit coupling in second variation and +0.083 from the dipolar fields between the atoms (without a sample's shape). Half the change in each element's spin–orbit energy is Ca +0.000, Mn +0.001, O +0.003. That splits what two elements cause together equally between them, and would add up to the first part if second order were exact.", "Orbital moments are means over a site's atoms, projected on orthogonalised (Löwdin) atomic orbitals, in second variation, and positive where parallel to the atom's spin.", "The dipolar part is summed over the spin density of the run without spin–orbit coupling. It leaves out each atom's field on itself, taking an atom to be all the points that lie nearest to it.", "In its projected form, r²SCAN sees the spin density only along the direction that is being tested, so a tilt of the spins away from that direction has no exchange field.", "The finest k-mesh has 768 points, with a smearing of 0.05 eV. The directions are compared by their free energies at that smearing. The PAW data and the cutoff, of 594 eV, are the defaults of the DFT code.", "The remaining notes are on the crystal's structure and ground state.", "Another structure of this formula, one from the Materials Project in space group Pmmn, lies 23 meV per atom below the crystal."]}, "run_times": {"this_property": ["r²SCAN single point (8 atoms, 96 k-points, spin-polarised): 7 s on 4 vCPUs (Intel Xeon).", "NumPy and SciPy, dipolar sum over the spin density: 3 s on 4 vCPUs (Intel Xeon).", "r²SCAN single point with force-theorem magnetic anisotropy, continued from the converged state (8 atoms, 96 k-points, 768-point k-mesh for the non-self-consistent bands, spin-polarised): 66 s on 4 vCPUs (Intel Xeon).", "Together these used 5.1 vCPU-minutes."]}}